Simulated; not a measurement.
{"formula": "C15H7NO3", "space_group": "P2_1", "property": "refractive index and optical absorption", "method": {"name": "r²SCAN+rVV10 by independent particles, moved to HSE06's gap, without excitons, local fields, phonons or spin–orbit coupling", "program": "dft", "known_error": "In our tests on three crystals of molecules or rare-gas atoms the refractive index was 6 to 9% too high, partly because their relaxed cells are denser than the measured ones."}, "notes": ["Local fields, which are strong in a molecule or a molecular ion, would lower the index most along its bonds, and can halve the birefringence, though they hardly changed a carbonate's.", "The onsets rest on HSE06's gap, which is too narrow in such crystals, and leave out excitons, which lower a real edge and so take back much of that error, or reverse it. In our two tests, that gap lay 0.3 and 0.4 eV above the measured edge of absorption.", "Coordinates of k are in the reciprocal axes of the conventional cell."], "caution": "The crystal's structure or ground state is in some doubt; see the notes after the results.", "structure": {"cell": {"a": 7.647, "b": 5.234, "c": 12.366, "beta": 91.2}, "sites": [["C", "2a", 0.0166, 0, 0.1729], ["C", "2a", 0.0581, 0.1705, 0.0913], ["C", "2a", 0.0672, 0.1457, 0.667], ["C", "2a", 0.0985, 0.6233, 0.2843], ["C", "2a", 0.1376, 0.8066, 0.2031], ["C", "2a", 0.1456, 0.9766, 0.5826], ["C", "2a", 0.1518, 0.5305, 0.7709], ["C", "2a", 0.1826, 0.3387, 0.6891], ["C", "2a", 0.2185, 0.1569, 0.0398], ["C", "2a", 0.2222, 0.4395, 0.314], ["C", "2a", 0.3027, 0.7961, 0.1524], ["C", "2a", 0.3305, 0.3142, 0.6144], ["C", "2a", 0.3401, 0.9745, 0.0707], ["C", "2a", 0.3851, 0.4322, 0.2649], ["C", "2a", 0.4246, 0.607, 0.1858], ["H", "2a", 0.0368, 0.8163, 0.9306], ["H", "2a", 0.1901, 0.3022, 0.3759], ["H", "2a", 0.2472, 0.2933, 0.9765], ["H", "2a", 0.3869, 0.02, 0.501], ["H", "2a", 0.4668, 0.9668, 0.0329], ["H", "2a", 0.4801, 0.2882, 0.2882], ["H", "2a", 0.4482, 0.0988, 0.8513], ["O", "2a", 0.0898, 0.7775, 0.5457], ["O", "2a", 0.2543, 0.7059, 0.7934], ["O", "2a", 0.4548, 0.4567, 0.6026], ["N", "2a", 0.3006, 0.0931, 0.5554]], "relaxed_in": "r²SCAN+rVV10", "starting_structure": "a measured one from the Crystallography Open Database"}, "values": {"refractive_index_at_long_wavelengths": 2.12, "electronic_permittivity": 4.49, "refractive_index_at_589_nm": 3.08, "refractive_index_at_589_nm_by_polarisation": {"at 21° from c": 1.94, "along b": 2.75, "at 19° from a": 4.14}, "birefringence_at_long_wavelengths": 0.556, "birefringence_at_589_nm": 2.206, "abbe_number": null, "onset_of_direct_absorption_at_1_per_μm_eV": 2.12, "onset_above_band_gap_eV": 0.0, "onset_of_direct_absorption_at_10_per_μm_eV": 2.14, "direct_absorption_at_589_nm_per_μm": 0, "efficiency_of_an_ideal_solar_cell_0.5_μm_thick_by_direct_absorption_percent": 20.2}, "ground_state": {"method": "r²SCAN+rVV10", "program": "dft", "energy_above_hull_meV_per_atom": 224, "magnetic_order": "none"}, "notes_on_the_results": {"notes": ["Every transition is moved up by 0.53 eV, which makes the least direct gap 2.12 eV, as in HSE06. That is also its band gap.", "The transition across r²SCAN+rVV10's least direct gap, at a point near k = (0, 0.43, 0), is weak: its Kane energy 2|p|²/m is 0.71 eV, as a mean over polarisations. That is summed over the 2 transitions within about 0.03 eV of the lowest. The first transition at that point whose mean Kane energy is 1 eV or more lies 1.78 eV higher. But absorption is strong just above that gap, so the transition across the least direct gap doesn't describe the edge.", "Some polarisation reaches 1 per μm at 2.12 eV, and at 2.34 eV all of them do, a spread of 0.22 eV. The first polarisation lies at 19° from a and the last at 24° from c, 86° apart.", "Up to 9 eV, the mean ε₂, smoothed by 0.1 eV, has 7 peaks, of which the lowest in energy and the most prominent are 4.9 at 2.3 eV, 2.6 at 3.5 eV, 4.7 at 4.9 eV and 5.1 at 5.8 eV.", "The mean index doesn't rise from 656 nm to 486, where it is 2.49 and 1.98, so it has no Abbe number.", "Sunlight (AM1.5G) offers 12.2 mA/cm² above the band gap of 2.12 eV, of which a film 500 nm thick on a mirror, with no reflection at its front, absorbs 12.1. With only the radiative loss of a perfect absorber with that gap, a film's efficiency would be 20.2%.", "The remaining notes are on the crystal's structure and ground state.", "Its volume ends 6% smaller than in the measured structure from which it began. The calculation leaves out thermal and zero-point expansion.", "In our tests on crystals of molecules, so narrow a gap in r²SCAN+rVV10 was typically 25 to 40% narrower than HSE06's, which may itself be too narrow."]}, "run_times": {"this_property": ["HSE06 single point with band energies (52 atoms, 30 k-points, bands at 7 k-points): 24 s on 32 vCPUs (AMD EPYC).", "r²SCAN+rVV10 single point with independent-particle optics (52 atoms, 36 k-points, 18-point k-mesh for the optics, 213 bands, k·p interpolation between the k-points): 44 s on 16 vCPUs (Intel Xeon).", "r²SCAN+rVV10 single point with independent-particle optics (52 atoms, 36 k-points, 1 k-point for the optics, 67 empty bands): 45 s on 16 vCPUs (Intel Xeon).", "Together these used 37 vCPU-minutes."]}}